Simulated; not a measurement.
{"formula": "C5H8O5", "space_group": "C2", "property": "electric field gradients and quadrupole couplings", "method": {"name": "r²SCAN+rVV10", "program": "dft", "known_error": "In our tests on 74 crystals, 83 quadrupole couplings of various elements lay typically 10% from the measured ones, and within 25% four times in five, though small ones can be far off."}, "notes": ["The gradients are for atoms at rest. Vzz is the tensor's principal value of largest size. A coupling is the size of eQVzz/h, for the isotope's tabulated quadrupole moment Q (Stone, IAEA, INDC(NDS)-0833, 2021). A site's number counts its element's sites in the structure's order.", "Our tests had no ²H. Where water or a CH₃, NH₃ or NH₄ group turns, a measured coupling is an average, and can be far smaller.", "The remaining notes are on the crystal's structure and ground state.", "In a crystal of molecules, the gap in r²SCAN+rVV10 was typically 35 to 45% narrower than by G₀W₀ in our tests."], "caution": "Some of these results are doubtful; see the notes after them.", "values": {"sites": {"C1": {"Vzz_1e21_V_per_m2": 3.79, "asymmetry": 0.98}, "C2": {"Vzz_1e21_V_per_m2": 5.42, "asymmetry": 0.04}, "C3": {"Vzz_1e21_V_per_m2": 2.88, "asymmetry": 0.66}, "C4": {"Vzz_1e21_V_per_m2": 1.06, "asymmetry": 0.64}, "C5": {"Vzz_1e21_V_per_m2": 4.14, "asymmetry": 0.82}, "H1": {"Vzz_1e21_V_per_m2": 3.4, "asymmetry": 0.16, "isotope": "2H", "quadrupole_coupling_size_MHz": 0.235, "highest_NQR_line_MHz": 0.185}, "H2": {"Vzz_1e21_V_per_m2": 2.74, "asymmetry": 0.09, "isotope": "2H", "quadrupole_coupling_size_MHz": 0.189, "highest_NQR_line_MHz": 0.146}, "H3": {"Vzz_1e21_V_per_m2": 2.76, "asymmetry": 0.11, "isotope": "2H", "quadrupole_coupling_size_MHz": 0.19, "highest_NQR_line_MHz": 0.148}, "H4": {"Vzz_1e21_V_per_m2": 2.5, "asymmetry": 0.08, "isotope": "2H", "quadrupole_coupling_size_MHz": 0.173, "highest_NQR_line_MHz": 0.133}, "H5": {"Vzz_1e21_V_per_m2": 2.78, "asymmetry": 0.09, "isotope": "2H", "quadrupole_coupling_size_MHz": 0.192, "highest_NQR_line_MHz": 0.149}, "H6": {"Vzz_1e21_V_per_m2": 2.71, "asymmetry": 0.05, "isotope": "2H", "quadrupole_coupling_size_MHz": 0.187, "highest_NQR_line_MHz": 0.143}, "H7": {"Vzz_1e21_V_per_m2": 2.71, "asymmetry": 0.04, "isotope": "2H", "quadrupole_coupling_size_MHz": 0.187, "highest_NQR_line_MHz": 0.142}, "H8": {"Vzz_1e21_V_per_m2": 2.49, "asymmetry": 0.12, "isotope": "2H", "quadrupole_coupling_size_MHz": 0.172, "highest_NQR_line_MHz": 0.134}, "O1": {"Vzz_1e21_V_per_m2": -14.2, "asymmetry": 0.1, "Vzz_axis": "at 88° to its shortest bond (to C)", "isotope": "17O", "quadrupole_coupling_size_MHz": 8.76, "highest_NQR_line_MHz": 2.62}, "O2": {"Vzz_1e21_V_per_m2": -16.5, "asymmetry": 1.0, "isotope": "17O", "quadrupole_coupling_size_MHz": 10.2, "highest_NQR_line_MHz": 2.71}, "O3": {"Vzz_1e21_V_per_m2": 15.3, "asymmetry": 0.3, "Vzz_axis": "at 33° to its shortest bond (to C)", "isotope": "17O", "quadrupole_coupling_size_MHz": 9.48, "highest_NQR_line_MHz": 2.8}, "O4": {"Vzz_1e21_V_per_m2": -13.6, "asymmetry": 0.33, "Vzz_axis": "at 87° to its shortest bond (to C)", "isotope": "17O", "quadrupole_coupling_size_MHz": 8.41, "highest_NQR_line_MHz": 2.47}, "O5": {"Vzz_1e21_V_per_m2": 12.5, "asymmetry": 0.13, "Vzz_axis": "at 43° to the line to its nearest atom, an H", "isotope": "17O", "quadrupole_coupling_size_MHz": 7.73, "highest_NQR_line_MHz": 2.31}}}, "structure": {"cell": {"a": 22.401, "b": 4.074, "c": 6.942, "beta": 100.18}, "sites": [["C", "4c", 0.0749, 0, 0.3446], ["C", "4c", 0.0868, 0.7012, 0.0627], ["C", "4c", 0.1045, 0.115, 0.5481], ["C", "4c", 0.1693, 0.2272, 0.5527], ["C", "4c", 0.202, 0.2994, 0.7556], ["H", "4c", 0.0339, 0.2858, 0.643], ["H", "4c", 0.0495, 0.5355, 0.0746], ["H", "4c", 0.0705, 0.9026, 0.9647], ["H", "4c", 0.1045, 0.899, 0.6427], ["H", "4c", 0.1237, 0.5714, 0.0138], ["H", "4c", 0.1707, 0.4417, 0.4596], ["H", "4c", 0.1953, 0.0348, 0.4953], ["H", "4c", 0.2336, 0.0722, 0.1047], ["O", "4c", 0.0224, 0.0552, 0.2719], ["O", "4c", 0.0715, 0.3753, 0.6106], ["O", "4c", 0.1122, 0.8287, 0.2549], ["O", "4c", 0.1914, 0.1553, 0.9012], ["O", "4c", 0.2442, 0.5243, 0.759]], "relaxed_in": "r²SCAN+rVV10", "starting_structure": "a measured one from the Crystallography Open Database"}, "ground_state": {"method": "r²SCAN+rVV10", "program": "dft", "energy_above_hull_meV_per_atom": 172, "magnetic_order": "none"}, "notes_on_the_results": {"notes": ["By Löwdin's projections, O1's p orbital along the axis of Vzz holds 1.81 electrons, and the two across it 1.48 each on average; O2's p orbital along the axis of Vzz holds 1.92 electrons, and the two across it 1.50 each on average; O3's p orbital along the axis of Vzz holds 1.28 electrons, and the two across it 1.70 each on average. These counts move charge from anions to cations, so they compare only between sites with like neighbours, and to about 0.03 electron. In our tests such counts followed large changes of a gradient, but not always those of about 10%.", "Where the asymmetry is near 1, Vzz's sign and axis say little."]}, "run_times": {"this_property": ["r²SCAN+rVV10 single point with electric field gradients (36 atoms, 144 k-points): 17 s on 16 vCPUs (AMD EPYC).", "r²SCAN+rVV10 single point (36 atoms, 144 k-points): 24 s on 16 vCPUs (AMD EPYC).", "Together these used 11 vCPU-minutes."]}}